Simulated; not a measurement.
{"formula": "C14H15BrClN3O3", "space_group": "P-1", "property": "band gap", "method": {"name": "HSE06, without phonons or spin–orbit coupling, but for the values that name the coupling", "program": "dft", "known_error": ""}, "notes": ["Coordinates of k are in the reciprocal axes of the conventional cell."], "structure": {"cell": {"a": 8.746, "b": 9.828, "c": 10.236, "alpha": 115.74, "beta": 99.17, "gamma": 104.53}, "sites": [["C", "2i", 0.0138, 0.0826, 0.2401], ["C", "2i", 0.0586, 0.2845, 0.1635], ["C", "2i", 0.1137, 0.2305, 0.2575], ["C", "2i", 0.1365, 0.0069, 0.8706], ["C", "2i", 0.1773, 0.7584, 0.0445], ["C", "2i", 0.1956, 0.9492, 0.9663], ["C", "2i", 0.2109, 0.6041, 0.9547], ["C", "2i", 0.2182, 0.936, 0.4749], ["C", "2i", 0.2822, 0.8565, 0.5565], ["C", "2i", 0.3078, 0.6152, 0.8464], ["C", "2i", 0.362, 0.4713, 0.7724], ["C", "2i", 0.4195, 0.9106, 0.6727], ["C", "2i", 0.4453, 0.9328, 0.2491], ["C", "2i", 0.4679, 0.4945, 0.674], ["H", "2i", 0.0562, 0.0372, 0.313], ["H", "2i", 0.1281, 0.3955, 0.1687], ["H", "2i", 0.0909, 0.5035, 0.8913], ["H", "2i", 0.1096, 0.7492, 0.1234], ["H", "2i", 0.2333, 0.2996, 0.344], ["H", "2i", 0.2316, 0.6239, 0.7564], ["H", "2i", 0.2532, 0.3593, 0.7048], ["H", "2i", 0.2783, 0.5811, 0.0377], ["H", "2i", 0.3981, 0.5054, 0.5827], ["H", "2i", 0.4223, 0.1278, 0.5996], ["H", "2i", 0.4178, 0.7267, 0.9079], ["H", "2i", 0.4363, 0.8295, 0.7143], ["H", "2i", 0.4342, 0.4584, 0.8617], ["H", "2i", 0.424, 0.3935, 0.2568], ["H", "2i", 0.5114, 0.3943, 0.622], ["O", "2i", 0.0857, 0.8635, 0.3739], ["O", "2i", 0.3098, 0.0845, 0.5161], ["O", "2i", 0.4274, 0.8247, 0.2867], ["N", "2i", 0.0915, 0.8045, 0.9441], ["N", "2i", 0.3284, 0.9072, 0.1298], ["N", "2i", 0.3371, 0.0138, 0.074], ["Br", "2i", 0.1376, 0.64, 0.4756], ["Cl", "2i", 0.2597, 0.1893, 0.8975]], "relaxed_in": "r²SCAN+rVV10", "starting_structure": "a measured one from the Crystallography Open Database"}, "values": {"band_gap_eV": 1.8, "gap_type": "indirect", "valence_top_at": "zone-boundary point k = (0.5, −0.5, 0.5)", "conduction_bottom_at": "zone-boundary point k = (0.5, 0, 0)", "least_direct_gap_eV": 1.84, "least_direct_gap_at": "zone-boundary point k = (0, 0.5, 0)", "band_gap_with_spin_orbit_eV": 1.8}, "ground_state": {"method": "r²SCAN+rVV10", "program": "dft", "energy_above_hull_meV_per_atom": 312, "band_gap_eV": 1.16, "magnetic_order": "none"}, "notes_on_the_results": {"notes": ["Spin–orbit coupling doesn't change the gap in r²SCAN on this structure, and so is taken not to change HSE06's."]}, "run_times": {"this_property": ["HSE06 single point with band energies (74 atoms, 12 k-points, bands at 6 k-points): 47 s on 32 vCPUs (Intel Xeon).", "r²SCAN single point, 2 runs (74 atoms): 7 s (18 k-points) and 20 s (60 k-points) on 16 vCPUs (AMD EPYC).", "r²SCAN single point with band energies, 2 runs (74 atoms, 18 k-points): 18 s (bands at 52 k-points) and 23 s (bands at 70 k-points) on 16 vCPUs (AMD EPYC).", "r²SCAN+SOC single point with band energies (74 atoms, 18 k-points, with a search for the band edges over many further k-points): 38 s on 16 vCPUs (AMD EPYC).", "Together these used 53 vCPU-minutes.", "Of these, the runs added for a study of the band edges with spin–orbit coupling (methods run: r²SCAN, r²SCAN+SOC) used 28 vCPU-minutes.", "A calculation may also rest on runs that weren't added for it."]}}